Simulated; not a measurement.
{"formula": "La14ScMg", "space_group": "P4/mmm", "property": "electric field gradients and quadrupole couplings", "method": {"name": "r²SCAN", "program": "dft", "known_error": "In our tests on 74 crystals, 83 quadrupole couplings of various elements lay typically 10% from the measured ones, and within 25% four times in five, though small ones can be far off."}, "notes": ["The gradients are for atoms at rest. Vzz is the tensor's principal value of largest size. A coupling is the size of eQVzz/h, for the isotope's tabulated quadrupole moment Q (Stone, IAEA, INDC(NDS)-0833, 2021). A site's number counts its element's sites in the structure's order."], "caution": "Some of these results are doubtful; see the notes after them.", "structure": {"cell": {"a": 7.331, "c": 10.517}, "sites": [["La", "1a", 0, 0, 0], ["La", "1c", 0.5, 0.5, 0], ["La", "2e", 0, 0.5, 0.5], ["La", "2f", 0, 0.5, 0], ["La", "8r", 0.2472, 0.2472, 0.2552], ["Sc", "1b", 0, 0, 0.5], ["Mg", "1d", 0.5, 0.5, 0.5]], "relaxed_in": "r²SCAN", "starting_structure": "a calculated one from the Alexandria database"}, "values": {"sites": {"La1": {"Vzz_1e21_V_per_m2": 2.47, "asymmetry": 0.0, "isotope": "139La", "quadrupole_coupling_size_MHz": 12.3, "highest_NQR_line_MHz": 2.64}, "La2": {"Vzz_1e21_V_per_m2": 1.08, "asymmetry": 0.0, "isotope": "139La", "quadrupole_coupling_size_MHz": 5.4, "highest_NQR_line_MHz": 1.16}, "La3": {"Vzz_1e21_V_per_m2": 8.68, "asymmetry": 0.23, "isotope": "139La", "quadrupole_coupling_size_MHz": 43.2, "highest_NQR_line_MHz": 9.21}, "La4": {"Vzz_1e21_V_per_m2": -1.1, "asymmetry": 0.74, "isotope": "139La", "quadrupole_coupling_size_MHz": 5.46, "highest_NQR_line_MHz": 1.1}, "La5": {"Vzz_1e21_V_per_m2": 4.91, "asymmetry": 0.39, "isotope": "139La", "quadrupole_coupling_size_MHz": 24.4, "highest_NQR_line_MHz": 5.16}, "Sc": {"Vzz_1e21_V_per_m2": -0.63, "asymmetry": 0.0, "Vzz_axis": "along c", "isotope": "45Sc", "quadrupole_coupling_size_MHz": 3.36, "highest_NQR_line_MHz": 0.72}, "Mg": {"Vzz_1e21_V_per_m2": 0.05, "asymmetry": 0.0, "isotope": "25Mg", "quadrupole_coupling_size_MHz": 0.243, "highest_NQR_line_MHz": 0.073}}}, "ground_state": {"method": "r²SCAN", "program": "dft", "energy_above_hull_meV_per_atom": 30, "magnetic_order": "none"}, "notes_on_the_results": {"notes": ["At La1, La2, La3, La4, La5 and Mg, a coarser mesh of k-points may change the gradient by up to a quarter, or by 0.04 × 10²¹ V/m² where it is small."]}, "run_times": {"this_property": ["r²SCAN single point with electric field gradients (16 atoms, 360 k-points): 26 s on 16 vCPUs (AMD EPYC).", "r²SCAN single point with electric field gradients (16 atoms, 150 k-points): 34 s on 4 vCPUs (AMD EPYC).", "Together these used 9.2 vCPU-minutes."]}}